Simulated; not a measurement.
{"formula": "Sc2HI3", "space_group": "C2/m", "property": "Bader charges", "method": {"name": "r²SCAN+rVV10, with Bader's analysis of the density", "program": "our DFT code", "known_error": "In our tests on over 100 crystals, our DFT code's and VASP's mean charges of an element differed by 0.01 e in the median, and by about 0.3 e at most, in perchlorates, where our DFT code's match a calculation with all the electrons."}, "notes": ["Sites are numbered by element in the order of the structure's list, and are given only where an element's atoms differ by 0.05 e or more.", "A Bader charge is not an oxidation state: in a salt it's usually smaller, and in an alloy it also counts how the atoms share the space.", "Our own script averages the atoms' charges, and gives any maximum of the density on a bond between two like atoms of a non-metal or metalloid to those atoms.", "Electrons between the atoms, as in an electride, count as an atom's unless the density has a maximum there.", "The values leave out spin–orbit coupling.", "The remaining notes are on the crystal's structure and ground state.", "Without a U, r²SCAN+rVV10 can turn an insulating oxide or halide with moments into a metal.", "r²SCAN+rVV10 can give a metal moments that are too large, or that the real one lacks, and can choose the wrong order."], "caution": "The crystal's structure or ground state is in some doubt; see the notes after the results.", "values": {"mean_charges_e": {"Sc": 1.48, "H": -0.91, "I": -0.68}, "charges_of_unlike_sites_e": {"Sc1": 1.58, "Sc2": 1.39, "I1": -0.7, "I2": -0.71, "I3": -0.64}, "mean_basin_volumes_Å3": {"Sc": 13.1, "H": 9.8, "I": 45.2}}, "structure": {"cell": {"a": 18.169, "b": 3.833, "c": 10.514, "beta": 110.14}, "sites": [["Sc", "4i", 0.0753, 0, 0.2444], ["Sc", "4i", 0.4253, 0, 0.0296], ["H", "4i", 0.4563, 0, 0.8585], ["I", "4i", 0.0814, 0, 0.756], ["I", "4i", 0.1983, 0, 0.1336], ["I", "4i", 0.3604, 0, 0.5441]], "relaxed_in": "r²SCAN+rVV10", "starting_structure": "a calculated one from the Alexandria database"}, "ground_state": {"method": "r²SCAN+rVV10", "program": "our DFT code", "energy_above_hull_meV_per_atom": 36, "magnetic_order": "antiferromagnetic", "kind_of_order_is_decided_in_this_method": false}, "notes_on_the_results": {"notes": ["The remaining notes are on the crystal's structure and ground state.", "The magnetic order is undecided, since the lowest states are too close to rank with confidence."]}, "run_times": {"this_property": ["Our DFT code, r²SCAN+rVV10 single point with Bader charges (24 atoms, 216 k-points, spin-polarised): 5.0 min on 16 vCPUs (Intel Xeon)."]}}